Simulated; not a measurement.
{"formula": "MnCO3", "space_group": "P2/c", "property": "electronic permittivity and Born charges", "method": {"name": "HSE06 perturbation theory, with the ions held, on the structure from r²SCAN+U (U = 1.7 eV on Mn), in its magnetic order and averaged over that order's domains", "program": "dft", "known_error": "In our tests of HSE06 on 15 magnetic insulators, beside four in which it gave no value or didn't finish, the electronic permittivity was typically 6% from the measured one, and no crystal's mean error was much over 10%, except in two compounds of Eu, whose values were 20 and 51% too high."}, "notes": ["The indices and the reflectance, at normal incidence, hold well below the gap and above the vibrations, and the polarisability is by Clausius and Mossotti's relation. A single permittivity is a mean over directions, and the single index and the reflectance follow from the mean electronic permittivity. The principal indices are listed lowest first, and the birefringence is their spread.", "Tensors have x along a and y in the plane of a and b, and a Born tensor is that of the atom at its site's listed position, with a row for each direction of the field. An element's sites are numbered in the structure's order.", "The structure's stability wasn't tested in HSE06.", "The remaining notes are on the crystal's structure and ground state.", "A real form can lie above another if it is made at high pressure or temperature. DFT can also misrank two forms, as r²SCAN puts rutile above anatase, and hcp Co above bcc.", "In our tests on oxides of divalent Mn or Ni, the gap in r²SCAN with a U was mostly too narrow, by up to 1.8 eV.", "r²SCAN+U can choose the wrong magnetic order, or give one to a crystal that really has none."], "structure": {"cell": {"a": 3.81, "b": 4.796, "c": 6.105, "beta": 106.09}, "sites": [["Mn", "2e", 0, 0.1864, 0.25], ["C", "2f", 0.5, 0.6859, 0.25], ["O", "2f", 0.5, 0.4174, 0.25], ["O", "4g", 0.2365, 0.1789, 0.6158]], "relaxed_in": "r²SCAN+U (U = 1.7 eV on Mn)", "starting_structure": "a calculated one from the Materials Project"}, "values": {"electronic_permittivity": 2.99, "refractive_index": 1.73, "principal_refractive_indices": [1.591, 1.783, 1.806], "birefringence": 0.215, "reflectance_below_the_gap": 0.071, "electronic_polarisability_Å3_per_formula_unit": 5.1, "electronic_permittivity_tensor": [[2.88, 0, 0.36], [0, 3.18, 0], [0.36, 0, 2.91]], "born_charges_e": [{"site": "Mn", "mean": 2.52, "tensor": [[2.5, 0, 0.07], [0, 2.5, 0], [0.05, 0, 2.55]]}, {"site": "C", "mean": 2.41, "tensor": [[1.9, 0, 1.53], [0, 3.39, 0], [1.59, 0, 1.94]]}, {"site": "O1", "mean": -1.61, "tensor": [[-1.33, 0, -0.14], [0, -2.64, 0], [-0.14, 0, -0.86]]}, {"site": "O2", "mean": -1.66, "tensor": [[-1.54, -0.66, -0.73], [-0.58, -1.62, -0.32], [-0.75, -0.43, -1.82]]}]}, "measured": ["Measured on MnCO3 (calcite type, R-3c): refractive index 1.738 (geometric mean of ordinary (twice) and extraordinary indices).", "Measured on MnCO3 (rhodochrosite, R-3c): size of the birefringence 0.22 (at 589 nm)."], "ground_state": {"method": "r²SCAN+U", "program": "dft", "energy_above_hull_meV_per_atom": 35, "magnetic_order": "antiferromagnetic"}, "notes_on_the_results": {"notes": ["The remaining notes are on the crystal's structure and ground state.", "The crystal's relaxation began in space group P-1 with 10 atoms in the primitive cell, and ended within 0.03 Å of the higher symmetry of space group P2/c.", "The crystal lies 35 meV per atom above another structure of this formula, a measured one (COD 2101387) in space group R-3c."]}, "run_times": {"this_property": ["HSE06 single point (20 atoms, 18 k-points, spin-polarised): 19 s on 16 vCPUs (AMD EPYC).", "HSE06 DFPT permittivity and Born charges with their ground state (20 atoms, 18 k-points, spin-polarised): 8.0 min on 16 vCPUs (AMD EPYC).", "Together these used 2.2 vCPU-hours."]}}